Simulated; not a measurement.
{"formula": "Ag2GeTe2S", "space_group": "Cmc2_1", "property": "point defect", "of": {"defect": "Ni on Ge's site"}, "method": {"name": "DD-RSH-CAM supercell at one k-point, with the atoms held where r²SCAN+rVV10 left them after a search in PBEsol, and corrected for its size", "program": "VASP 6.6.1, with our DFT code for the band gap and the permittivities, and pydefect 0.10.1 for the correction", "known_error": "Only four levels of V to Ni in semiconductors were checked, which were 0.5 eV from measured ones on average and up to 1.2."}, "notes": ["Those differ slightly, which adds to the error of any difference between the runs, and can by itself fail a check.", "Only the nearest neighbours are listed, so longer bonds may be left out.", "The remaining notes are on the crystal's structure and ground state.", "r²SCAN+rVV10 puts Cu's and Ag's filled d levels too high, so such a compound's gap is typically 0.6 to 1.1 eV too narrow, and can close."], "caution": "Some of these results are doubtful; see the notes after them.", "values": {"host_band_gap_eV": 0.79, "stable_charges": [0, -1, -2], "further_charges_may_be_stable": true, "transition_levels": [{"charges": "0/-1", "above_valence_band_eV": null, "below_conduction_band_eV": null}, {"charges": "-1/-2", "above_valence_band_eV": null, "below_conduction_band_eV": null}]}, "structure": {"cell": {"a": 13.102, "b": 7.352, "c": 6.824}, "sites": [["Ag", "8b", 0.1386, 0.1679, 0], ["Ge", "4a", 0, 0.355, 0.4977], ["Te", "8b", 0.1633, 0.1932, 0.3988], ["S", "4a", 0, 0.3616, 0.8517]], "relaxed_in": "r²SCAN+rVV10", "starting_structure": "a calculated one from the Alexandria database"}, "ground_state": {"method": "r²SCAN+rVV10", "program": "our DFT code", "energy_above_hull_meV_per_atom": 59, "magnetic_order": "none"}, "notes_on_the_results": {"notes": ["Charges from 0 to −4 were calculated, in a supercell of 48 atoms whose images lie 10.0 Å apart. There, at one mean-value k-point, away from Γ, VASP relaxed 30 defect structures with PBEsol, and then, with r²SCAN+rVV10, the best at each charge that the defect held. A relaxation stops, often at its first step in the second functional, once it is predicted to gain under 4 meV more in the first or 8 meV in the second, and that gain is counted. One that runs out of steps may have up to 50 meV left. The size correction (after Kumagai and Oba) uses a static permittivity of 12.4 to 16.2 by axis, from our DFT code's perturbation theory with r²SCAN. That functional gives this crystal a direct gap of only 0.48 eV, so the permittivity is a rough one, from a coarse k-mesh that avoids the points of high symmetry.", "VASP then ran DD-RSH-CAM on five of the defect's structures and on the perfect cell, with the atoms held. Those are the states that were stable in r²SCAN or might become so, with any other spin that lay lowest in PBEsol but that neither of the two could hold, and the hybrid hasn't tested any other charge. The valence-band top is the perfect cell's highest level, moved by r²SCAN's step from its k-point to the true top, and the gap of 0.8 eV is DD-RSH-CAM's by our DFT code. These values leave out spin–orbit coupling, which narrows the ground state's gap by 0.03 eV. DD-RSH-CAM's share of exact exchange falls from 100% at short range to 8% at long range, which is the inverse of the crystal's electronic permittivity, and is half way between at 0.4 Å.", "A carrier is widely spread in the hybrid. In so small a cell its exchange with itself and the size correction then make its level too deep, so that isn't settled. In our tests such acceptors came out 0.15 to 0.35 eV deeper than measured.", "As the Fermi level rises through the gap, the defect's charge goes from 0 to −1, then −2. (0/−1) isn't settled, and came out 0.10 eV above the valence-band top and 0.69 eV below the conduction-band bottom. (−1/−2) isn't settled, and came out 0.16 eV above the valence-band top and 0.63 eV below the conduction-band bottom. No positive state was found to be stable in the gap.", "Counting from the valence-band top, the study from r²SCAN+rVV10's energies, in HSE06's gap of 0.7 eV, has (0/−1) at 0.07 eV; (−1/−2) at 0.49 eV. That puts (0/−1) 0.62 eV and (−1/−2) 0.20 eV below HSE06's conduction-band bottom.", "At a charge of −2, with two unpaired electrons and 92% of the atoms' spin on one Ni, it has 2 S at 2.22 to 2.25 Å and 2 Te at 2.57 Å, where Ge had 2 S at 2.31 to 2.42 Å and 2 Te at 2.54 Å, and lies 0.5 Å off the site. At a charge of −1, with three unpaired electrons and 64% of the atoms' spin on one Ni, it has 2 S at 2.21 to 2.24 Å and 2 Te at 2.51 Å, where Ge had 2 S at 2.31 to 2.42 Å and 2 Te at 2.54 Å. At a charge of 0, with two unpaired electrons and 78% of the atoms' spin on one Ni, it has 2 S at 2.20 Å and 2 Te at 2.50 Å, where Ge had 2 S at 2.31 to 2.42 Å and 2 Te at 2.54 Å, and lies 0.3 Å off the site.", "At a charge of 0, DD-RSH-CAM leaves a force of 2.1 eV/Å, net of any in the perfect cell, on an atom, so that state might gain up to some tenths of an eV by relaxing. At a charge of 0 and −1 a carrier has a wide orbital, which in so small a cell gains up to 0.14 eV too much by exchange with itself, so it may be bound that much less.", "Where Ni has a partly filled d or f shell, its levels are less sure, since its structures and spins come from semilocal functionals, and a hybrid too can misplace such a shell. No run was made at a positive charge, since the search stops where PBEsol shows no level of the defect's own for more holes, so such a state isn't ruled out.", "In r²SCAN another spin lay about as low at a charge of 0. The hybrid may not have been run with that spin, so such a charge may be more stable than it seems here."]}, "run_times": {"this_property": ["Our DFT code, r²SCAN DFPT permittivity and Born charges with their ground state (12 atoms, 120 k-points, further k-points of its own for the field's response): 9.4 min on 4 vCPUs (Intel Xeon 6975P-C).", "Our DFT code, RPA@r²SCAN dielectric matrix at one q-point with its ground state (12 atoms, 4 k-points, 1,371 empty bands, 150 eV screening cutoff): 42 s on 16 vCPUs (AMD EPYC).", "Our DFT code, DD-RSH-CAM single point, 2 runs (12 atoms, 48 k-points): 1.9 to 4.0 min each on 16 vCPUs (AMD EPYC).", "Our DFT code, DD-RSH-CAM's screened stand-in single point with band energies (12 atoms, 48 k-points, bands at 5 k-points): 4.3 min on 16 vCPUs (AMD EPYC).", "Our DFT code, r²SCAN single point, 2 runs (12 atoms): 17 s (36 k-points) and 28 s (120 k-points) on 4 vCPUs (AMD EPYC).", "Our DFT code, r²SCAN single point with band energies, 2 runs (12 atoms, 72 k-points): 29 s (bands at 22 k-points) and 3.0 min (bands at 86 k-points) on 4 vCPUs (AMD EPYC).", "Our DFT code, HSE06 single point with band energies, 2 runs (12 atoms, 48 k-points): 3.8 min (bands at 4 k-points) and 3.8 min (bands at 5 k-points) on 16 vCPUs (AMD EPYC).", "Our DFT code, HSE06 single point (12 atoms, 48 k-points): 2.4 min on 16 vCPUs (AMD EPYC).", "Our DFT code, r²SCAN single point with band energies (12 atoms, 64 k-points, bands at 4 k-points): 19 s on 4 vCPUs (AMD EPYC).", "Our DFT code, r²SCAN DFPT permittivity and Born charges with their ground state (12 atoms, 36 k-points): 4.6 min on 16 vCPUs (AMD EPYC).", "Our DFT code, r²SCAN DFPT Γ-point phonons with their ground state (12 atoms, 36 k-points): 36 min on 16 vCPUs (AMD EPYC).", "pydefect, finite-size charge corrections, 38 runs: 2 to 3 s each on 4 vCPUs, summing to 86 s.", "Its runs, timed or not, include those on the perfect crystal, and the semilocal search for the defect's structures."]}}